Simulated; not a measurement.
{"formula": "CuAl2O4", "space_group": "Cm", "property": "lattice thermal conductivity", "of": {"temperature_K": 600}, "method": {"name": "the phonons' Boltzmann equation with three-phonon, four-phonon and isotope scattering but none by electrons or spins, and wave-like tunnelling between branches, on forces from r²SCAN", "program": "The DFT code, phono3py 4.13 and FourPhonon 1.3, with our own scripts for the force constants", "known_error": "In our test on six metals, against the lattice's part in published calculations that have the electrons' scattering, three came within 15% and three were about 2 to 4 times too high, and four carbides and nitrides that we checked for their high values were 4 to 9 times too high."}, "notes": ["The crystal is taken as perfectly ordered, and any mixing of its elements on one kind of site, as in a solid solution, would usually lower the conductivity, and greatly if their masses differ widely.", "The conductivity is a mean over directions, for the perfect lattice as it is at 0 K, whether or not that survives to this temperature.", "The force constants were fitted to the forces in 142 randomly displaced supercells, without the long-range forces of Born charges, which need a gap.", "The forces are those of the ferromagnetic state that was calculated, at 0 K. Heat that the spins carry is left out, and so is their scattering of phonons. That scattering would lower the lattice's part, above all where the spins are disordered.", "In r²SCAN the crystal has no gap, or one of under 0.1 eV. Heat that electrons carry, which is most of a good metal's, is left out, and so is their scattering of phonons. In our test, InAs, InSb and black phosphorus, whose calculated gaps are under 0.1 eV, came within 13% of their measured conductivities. Cu, TiC and θ-TaN came within 15% of the lattice's part in published calculations that have that scattering, but W was 4 times as high. Al was about 2 to 3.5 times as high as published even without it. TiN, HfN, TaC and NbC, which were checked for their high values, were 4 to 9 times as high as published lattice parts.", "The strongest bonds set the cubic forces' share, which says little of a loosely held atom.", "The carriers' medians are weighted by the heat that each mode carries, and that of the free path needn't be the product of the other two. These medians follow whichever modes still carry the heat, so more scattering can raise them.", "Branches are counted from the lowest at each wavevector.", "The phonons' mesh has 126 wavevectors, and a listed mode's share of the heat is that of all its equivalent wavevectors together. The modes nearest Γ also stand for the longer waves that the mesh misses, so their shares, and those of the lowest frequencies, depend on the mesh.", "Tunnelling between branches is in the conductivity, and is left out of the shares of the heat and of the medians.", "This cell is nearly made up of copies of a smaller one, whose branches it folds together, so tunnelling's share isn't settled. In our test, on structures that a learned potential relaxed and with its forces, practically pure MgO, Si and AlN in cells of 16 to 64 atoms got 11 to 25% less conductivity than in their own cells, and up to 22% of it counted as tunnelling, against under 1%.", "An element's sites are numbered in the order in which the structure lists them.", "The heat capacity and the diffusivity too are the vibrations' alone.", "The supercells' electrons are smeared by 0.2 eV, which weakens any anomaly that comes from the Fermi surface.", "Wavevectors q are in the reciprocal axes of the conventional cell.", "The remaining notes are on the crystal's structure and ground state.", "Without a U, r²SCAN can turn an insulating oxide or halide with moments into a metal.", "r²SCAN can give a metal moments that are too large, or that the real one lacks, and can choose the wrong order."], "caution": "Some of these results are doubtful; see the notes after them.", "structure": {"cell": {"a": 9.804, "b": 5.725, "c": 14.032, "beta": 91.02}, "sites": [["Cu", "2a", 0, 0, 0], ["Cu", "2a", 0.0028, 0, 0.2468], ["Cu", "2a", 0.0116, 0, 0.6228], ["Cu", "2a", 0.3395, 0, 0.2873], ["Cu", "2a", 0.3493, 0, 0.9203], ["Cu", "2a", 0.678, 0, 0.5845], ["Al", "2a", 0.1729, 0, 0.4582], ["Al", "2a", 0.3472, 0, 0.6677], ["Al", "2a", 0.5019, 0, 0.1228], ["Al", "2a", 0.6736, 0, 0.3374], ["Al", "2a", 0.6752, 0, 0.9593], ["Al", "2a", 0.8468, 0, 0.7947], ["Al", "4b", 0.0996, 0.2519, 0.7926], ["Al", "4b", 0.2521, 0.2476, 0.125], ["Al", "4b", 0.427, 0.2542, 0.4582], ["O", "2a", 0.0068, 0, 0.388], ["O", "2a", 0.0183, 0, 0.8557], ["O", "2a", 0.1785, 0, 0.7161], ["O", "2a", 0.1836, 0, 0.1976], ["O", "2a", 0.3302, 0, 0.0544], ["O", "2a", 0.3443, 0, 0.5349], ["O", "2a", 0.5019, 0, 0.3847], ["O", "2a", 0.5317, 0, 0.8676], ["O", "2a", 0.6715, 0, 0.2076], ["O", "2a", 0.6815, 0, 0.7245], ["O", "2a", 0.8186, 0, 0.0525], ["O", "2a", 0.8574, 0, 0.5316], ["O", "4b", 0.0869, 0.2268, 0.5327], ["O", "4b", 0.0957, 0.285, 0.0471], ["O", "4b", 0.2562, 0.283, 0.8745], ["O", "4b", 0.2602, 0.2408, 0.3841], ["O", "4b", 0.4145, 0.2259, 0.1971], ["O", "4b", 0.4317, 0.2555, 0.7152]], "relaxed_in": "r²SCAN", "starting_structure": "a calculated one from the Alexandria database"}, "values": {"conductivity_W_per_m_K": 2.7, "conductivity_by_axis_W_per_m_K": {"a": 2.8, "b": 2.8, "c": 2.5}, "isotopically_pure_conductivity_W_per_m_K": 2.7, "conductivity_in_100_nm_grains_W_per_m_K": 2.5, "conductivity_by_axis_within_one_100_nm_grain_W_per_m_K": {"a": 2.6, "b": 2.6, "c": 2.1}, "frequency_below_which_heat_is_carried_in_100_nm_grains_cm-1": {"50%": 76, "90%": 322}, "percent_of_heat_by_the_lowest_three_branches_in_100_nm_grains": 49, "lattice_thermal_diffusivity_mm2_per_s": 0.67, "isochoric_heat_capacity_MJ_per_m3_K": 4.0, "heat_carriers": {"median_free_path_nm": 10, "median_speed_km_per_s": 3.8, "median_lifetime_ps": 2.5, "percent_of_heat_capacity_that_carries_half_the_heat": 0.32}, "frequency_below_which_heat_is_carried_cm-1": {"50%": 71, "90%": 303}, "percent_of_heat_by_frequency_cm-1": {"0 to 50": 22, "50 to 100": 44, "100 to 150": 13, "150 to 200": 2, "200 to 250": 4, "250 to 300": 4, "300 to 350": 3, "350 to 400": 2, "over 400": 5}, "percent_of_heat_by_branch": {"1": 19, "2": 26, "3": 6, "4": 4, "5": 13, "6": 4, "7 to 126": 27}, "modes_that_carry_the_most_heat": [{"branch": 5, "at": "q = (0, 0, 1/3)", "equivalent_wavevectors": 2, "frequency_cm-1": 71, "speed_km_per_s": 8.5, "lifetime_ps": 7.4, "percent_of_heat": 10.5}, {"branch": 2, "at": "q = (0, 0, 1/3)", "equivalent_wavevectors": 2, "frequency_cm-1": 31, "speed_km_per_s": 3.9, "lifetime_ps": 18, "percent_of_heat": 5.4}, {"branch": 2, "at": "q = (0, 1/7, 0)", "equivalent_wavevectors": 2, "frequency_cm-1": 39, "speed_km_per_s": 4.7, "lifetime_ps": 10.0, "percent_of_heat": 4.3}, {"branch": 1, "at": "q = (0, 1/7, 1/3)", "equivalent_wavevectors": 4, "frequency_cm-1": 45, "speed_km_per_s": 4.7, "lifetime_ps": 5.1, "percent_of_heat": 4.0}, {"branch": 1, "at": "q = (0, 1/7, 0)", "equivalent_wavevectors": 2, "frequency_cm-1": 30, "speed_km_per_s": 3.6, "lifetime_ps": 12, "percent_of_heat": 3.0}, {"branch": 2, "at": "q = (1/3, 0, 0)", "equivalent_wavevectors": 2, "frequency_cm-1": 51, "speed_km_per_s": 4.1, "lifetime_ps": 6.0, "percent_of_heat": 2.9}, {"branch": 2, "at": "q = (1/3, 0, 1/3)", "equivalent_wavevectors": 2, "frequency_cm-1": 69, "speed_km_per_s": 4.5, "lifetime_ps": 6.2, "percent_of_heat": 2.8}, {"branch": 2, "at": "q = (1/3, 0, −1/3)", "equivalent_wavevectors": 2, "frequency_cm-1": 58, "speed_km_per_s": 4.6, "lifetime_ps": 4.3, "percent_of_heat": 2.0}], "heat_capacity_weighted_anharmonic_linewidth_percent_of_frequency": 4.2, "cubic_forces_at_classical_thermal_displacements_percent_of_harmonic": 20, "four_phonon_percent_of_heat_carrying_phonons_scattering": 12, "tunnelling_percent_of_conductivity": null}, "ground_state": {"method": "r²SCAN", "program": "dft", "energy_above_hull_meV_per_atom": 68, "magnetic_order": "ferromagnetic", "kind_of_order_is_decided_in_this_method": false}, "notes_on_the_results": {"notes": ["The conductivity would be 9% higher without four-phonon scattering, and unchanged in the relaxation-time approximation.", "Our own correction for the longest sound waves, which phono3py's mesh samples poorly, gives 10% of the conductivity.", "The grains' walls are taken to scatter every phonon. The conductivity in grains includes 1.3 W/(m K) of tunnelling, which was calculated again with the walls' scattering added to the modes' widths. The values by axis within one grain include tunnelling.", "Tunnelling isn't calculated again for the mean values without four-phonon scattering and with one isotope of each element, but is held at 1.3 W/(m K).", "By the fitted force constants, the lowest optical mode at Γ is 70 cm⁻¹, moving the atoms mostly along a, with 52% of its kinetic energy on Cu (20% on Cu5 and 15% on Cu1), 25% on O and 22% on Al; and the lowest mode of the waves that double the cell, at q = (0, 0, 1/2), is 39 cm⁻¹, moving the atoms mostly along a, with 40% of its kinetic energy on Cu (10% on Cu6), 33% on O and 27% on Al. Under 40 cm⁻¹ the fit can be off by tens of cm⁻¹, and can hide a weak instability. A mode can be low because its atoms are heavy, so these shares needn't show which atom is held most loosely.", "At 600 K its phonons are strongly damped. Heat then also shifts their frequencies, which is left out, and can change the value by a third or more.", "A separate calculation of its harmonic spectrum, by frozen waves, found no imaginary mode at its own wavevectors.", "The remaining notes are on the crystal's structure and ground state.", "The crystal's relaxation began in space group P3m1 with 42 atoms in the primitive cell, and didn't keep that symmetry.", "The magnetic order is undecided, since the lowest states are too close to rank with confidence.", "The ground state's Fermi level lies about 0.9 eV below a gap of about 2.4 eV, with 6 holes between them for every 42 atoms."]}, "run_times": {"this_property": ["Drawing of randomly displaced supercells: 9 s on 4 vCPUs (AMD EPYC).", "r²SCAN single point, 146 runs (spin-polarised): from 61 s (126 atoms, 20 k-points) to 23 min (210 atoms, 36 k-points) on 16 vCPUs, summing to 14 h.", "phono3py and FourPhonon, phonon Boltzmann transport with three-phonon scattering and randomly sampled four-phonon processes, after a fit of force constants to given forces (42 atoms, 126 three-phonon q-points): 53 min on 16 vCPUs (AMD EPYC).", "Together these used 244 vCPU-hours."]}}